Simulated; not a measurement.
{"formula": "RaMg2Bi2", "space_group": "P-3m1", "property": "effective masses", "method": {"name": "r²SCAN+rVV10 without spin–orbit coupling or phonons, as the bare bands' conductivity masses, averaged over each edge's carriers at 300 K", "program": "The DFT code and BoltzTraP2 26.3.1", "known_error": "In our tests on two lead chalcogenides, of whose gaps spin–orbit coupling takes much, masses without it were about four times the measured ones or more."}, "notes": ["A carrier's mass is the harmonic mean over directions.", "The distance to the next band is the least at one k-point, among the states within 0.1 eV of the edge.", "Spin–orbit coupling splits a degenerate valence top, and can make the holes' density-of-states mass lighter.", "The remaining notes are on the crystal's structure and ground state.", "Nearly all the compounds of Ra from which the hull is built are copies of like elements' compounds, so a missing competing phase is likelier than usual.", "The ground state's two gaps alone don't show whether spin–orbit coupling has inverted the bands.", "Without spin–orbit coupling, the gap in r²SCAN+rVV10 of a compound of Pb, Bi or Po can be far wider than the real one, as it is in PbTe and Bi₂Te₃.", "With spin–orbit coupling a gap in r²SCAN+rVV10 is usually too narrow, unless the bands are inverted, so it needn't be nearer the real one than the gap without."], "caution": "Some of these results are doubtful; see the notes after them.", "values": {"electron_mass_mₑ": 0.073, "electron_masses_by_direction_mₑ": {"in the ab plane": 0.078, "along c": 0.065}, "electron_density_of_states_mass_mₑ": 0.068, "effective_density_of_conduction_states_at_300_K_per_cm3": 4.5e+17, "conduction_bottom_at": "Γ", "distance_to_the_next_conduction_band_eV": 0.53, "hole_mass_mₑ": 0.42, "hole_masses_by_direction_mₑ": {"in the ab plane": 0.35, "along c": 0.69}, "hole_density_of_states_mass_mₑ": 0.87, "effective_density_of_valence_states_at_300_K_per_cm3": 2e+19, "valence_top_at": "Γ", "distance_to_the_next_valence_band_eV": 0.0}, "structure": {"cell": {"a": 4.895, "c": 8.47}, "sites": [["Ra", "1a", 0, 0, 0], ["Mg", "2d", "1/3", "2/3", 0.3802], ["Bi", "2d", "1/3", "2/3", 0.7288]], "relaxed_in": "r²SCAN+rVV10", "starting_structure": "a guess, made by putting other elements into another crystal's structure, with its cell estimated from like compounds, by learned potentials and a fit to DFT's volumes"}, "ground_state": {"method": "r²SCAN+rVV10", "program": "dft", "energy_above_hull_meV_per_atom": 0, "magnetic_order": "none"}, "notes_on_the_results": {"notes": ["Spin–orbit coupling, which is left out, takes much of HSE06's gap, so the real masses may be far from these, and even several times lighter.", "Two bands meet at the valence top, to within 5 meV.", "Spin–orbit coupling may invert these bands, which would make these masses false."]}, "run_times": {"this_property": ["r²SCAN+rVV10 single point with band energies (5 atoms, 196 k-points, bands at 44 k-points): 16 s on 4 vCPUs (Intel Xeon).", "r²SCAN+rVV10 single point with band energies, 5 runs (5 atoms, 196 k-points): from 10 s (bands at 189 k-points) to 25 s (bands at 255 k-points) on 16 vCPUs (Intel Xeon), summing to 86 s.", "BoltzTraP2, band interpolation and Boltzmann transport (5 atoms, 4 bands, 608 irreducible k-points): 36 s on 4 vCPUs (AMD EPYC).", "Together these used 26 vCPU-minutes."]}}